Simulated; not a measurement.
{"formula": "Zr5Ti7O24", "space_group": "P2", "property": "dielectric response", "method": {"name": "r²SCAN perturbation theory, at 0 K", "program": "dft", "known_error": "In our tests against measurements, in r²SCAN, electronic permittivities over 5, in transition metals' compounds, were typically 16% too high (12 crystals), and static ones over 40 were from 6 to 130% too high, the largest worst (8, mostly measured at room temperature)."}, "notes": ["The indices and the reflectance, at normal incidence, hold well below the gap and above the vibrations, and the polarisability is by Clausius and Mossotti's relation. A single permittivity is a mean over directions, and the single index and the reflectance follow from the mean electronic permittivity. The principal indices are listed lowest first, and the birefringence is their spread.", "Tensors have x along a and y in the plane of a and b, and a Born tensor is that of the atom at its site's listed position, with a row for each direction of the field. An element's sites are numbered in the structure's order.", "The listed frequencies are harmonic, at Γ and transverse, with each degenerate set given once. Stability away from Γ wasn't calculated.", "The remaining notes are on the crystal's structure and ground state.", "In a wide-gap oxide of Ti, V, Nb, Ta, Mo or W, the gap in r²SCAN is typically 0 to 15% below the measured edge of absorption, by our tests."], "caution": "Some of these results are doubtful; see the notes after them.", "structure": {"cell": {"a": 4.804, "b": 5.488, "c": 14.972, "beta": 92.28}, "sites": [["Zr", "1a", 0, 0, 0], ["Zr", "1b", 0, 0.4078, 0.5], ["Zr", "1c", 0.5, 0.4903, 0], ["Zr", "2e", 0.0207, 0.9733, 0.3349], ["Ti", "1d", 0.5, 0.8621, 0.5], ["Ti", "2e", 0.024, 0.382, 0.1716], ["Ti", "2e", 0.4742, 0.5033, 0.6698], ["Ti", "2e", 0.4783, 0.8814, 0.834], ["O", "2e", 0.1919, 0.3035, 0.9349], ["O", "2e", 0.197, 0.0775, 0.7815], ["O", "2e", 0.2201, 0.2861, 0.6152], ["O", "2e", 0.2209, 0.5853, 0.7682], ["O", "2e", 0.2464, 0.0836, 0.4479], ["O", "2e", 0.2574, 0.3019, 0.276], ["O", "2e", 0.2423, 0.7638, 0.5922], ["O", "2e", 0.2741, 0.0939, 0.1084], ["O", "2e", 0.2714, 0.588, 0.113], ["O", "2e", 0.2812, 0.7942, 0.9378], ["O", "2e", 0.2915, 0.5891, 0.4279], ["O", "2e", 0.3386, 0.8048, 0.2728]], "relaxed_in": "r²SCAN", "starting_structure": "a calculated one from the Alexandria database"}, "values": {"static_permittivity": 61.8, "electronic_permittivity": 5.72, "ionic_permittivity": 56.1, "refractive_index": 2.39, "principal_refractive_indices": [2.273, 2.428, 2.471], "birefringence": 0.198, "reflectance_below_the_gap": 0.168, "electronic_polarisability_Å3_per_formula_unit": 57.6, "static_permittivity_tensor": [[82.6, 0, 28.1], [0, 23.0, 0], [28.1, 0, 79.9]], "electronic_permittivity_tensor": [[6.08, 0, 0.07], [0, 5.17, 0], [0.07, 0, 5.92]], "born_charges_e": [{"site": "Zr1", "mean": 5.88, "tensor": [[6.13, 0, -0.14], [0, 5.17, 0], [-0.44, 0, 6.35]]}, {"site": "Zr2", "mean": 5.86, "tensor": [[6.17, 0, -0.25], [0, 5.1, 0], [-0.16, 0, 6.32]]}, {"site": "Zr3", "mean": 5.88, "tensor": [[6.08, 0, 0.29], [0, 5.06, 0], [0.55, 0, 6.49]]}, {"site": "Zr4", "mean": 5.86, "tensor": [[6.22, -0.21, -0.15], [-0.27, 5.14, -0.19], [-0.08, -0.03, 6.23]]}, {"site": "Ti1", "mean": 5.5, "tensor": [[5.95, 0, 0.36], [0, 5.06, 0], [0.47, 0, 5.5]]}, {"site": "Ti2", "mean": 5.83, "tensor": [[6.41, 0.11, -0.3], [0.4, 4.98, 0.25], [0.01, 0.02, 6.1]]}, {"site": "Ti3", "mean": 5.67, "tensor": [[6.29, 0.05, 0.21], [0.43, 4.88, -0.22], [0.4, -0.06, 5.83]]}, {"site": "Ti4", "mean": 5.62, "tensor": [[6.1, -0.18, 0.55], [-0.31, 4.9, 0.18], [-0.06, 0.05, 5.85]]}, {"site": "O1", "mean": -2.98, "tensor": [[-3.0, -0.89, -1.32], [-0.75, -2.44, 0.32], [-1.31, 0.34, -3.5]]}, {"site": "O2", "mean": -2.91, "tensor": [[-3.23, 1.27, -1.25], [1.25, -2.69, 0.02], [-1.12, -0.11, -2.8]]}, {"site": "O3", "mean": -2.86, "tensor": [[-2.94, -1.28, -1.12], [-1.23, -2.75, -0.06], [-1.15, 0.02, -2.87]]}, {"site": "O4", "mean": -2.84, "tensor": [[-3.35, -1.04, 1.41], [-0.91, -2.38, 0.34], [1.25, 0.28, -2.78]]}, {"site": "O5", "mean": -2.87, "tensor": [[-2.95, 1.2, -1.22], [1.19, -2.7, 0.15], [-1.27, 0.05, -2.95]]}, {"site": "O6", "mean": -2.91, "tensor": [[-3.28, -1.14, -1.53], [-1.04, -2.39, -0.13], [-1.54, -0.12, -3.05]]}, {"site": "O7", "mean": -2.81, "tensor": [[-3.09, 0.61, 1.05], [0.51, -2.33, -0.02], [0.98, 0.02, -3.01]]}, {"site": "O8", "mean": -2.84, "tensor": [[-3.11, 1.07, -1.28], [1.05, -2.61, 0.34], [-1.11, 0.2, -2.81]]}, {"site": "O9", "mean": -2.85, "tensor": [[-3.13, -1.2, 1.2], [-1.19, -2.62, 0.25], [1.1, 0.13, -2.81]]}, {"site": "O10", "mean": -2.9, "tensor": [[-2.95, 0.98, 1.21], [0.86, -2.44, 0.22], [1.25, 0.29, -3.3]]}, {"site": "O11", "mean": -2.89, "tensor": [[-3.11, -0.66, 1.17], [-0.58, -2.33, -0.21], [1.17, -0.22, -3.22]]}, {"site": "O12", "mean": -2.89, "tensor": [[-3.02, 0.85, 1.22], [0.8, -2.42, 0.39], [1.25, 0.4, -3.24]]}], "infrared_active_frequencies_cm-1": [39, 58, 68, 80, 82, 88, 107, 118, 129, 131, 135, 146, 155, 168, 177, 178, 183, 187, 193, 198, 204, 210, 211, 221, 223, 227, 230, 232, 236, 246, 263, 264, 270, 274, 277, 285, 287, 298, 299, 308, 312, 321, 325, 330, 334, 336, 337, 340, 343, 351, 351, 362, 365, 367, 375, 382, 388, 391, 402, 406, 408, 412, 418, 428, 429, 438, 442, 447, 449, 454, 468, 478, 482, 484, 487, 495, 499, 501, 508, 522, 524, 532, 539, 540, 546, 556, 556, 576, 578, 595, 596, 610, 623, 634, 639, 710, 718, 720, 749, 752, 764, 777, 784, 797, 811], "permittivity_that_each_adds": [17.3, 0.01, 4.48, 0.02, 6.41, 0.64, 0.11, 0.77, 0.0, 1.91, 0.05, 1.38, 0.24, 0.1, 0.05, 0.02, 0.02, 0.69, 0.57, 0.06, 0.02, 0.4, 1.04, 1.59, 0.26, 0.7, 0.0, 0.08, 0.05, 1.49, 0.06, 0.03, 1.01, 1.87, 0.17, 0.41, 0.01, 0.12, 1.76, 0.04, 0.24, 0.04, 0.39, 0.01, 0.0, 0.01, 0.02, 0.1, 0.0, 0.04, 0.09, 0.24, 0.01, 0.18, 0.03, 0.03, 0.54, 2.66, 0.01, 0.09, 1.63, 0.68, 0.03, 0.04, 0.48, 0.03, 0.42, 0.3, 0.01, 0.37, 0.0, 0.42, 0.21, 0.07, 0.01, 0.04, 0.0, 0.11, 0.0, 0.01, 0.06, 0.32, 0.0, 0.06, 0.0, 0.01, 0.05, 0.0, 0.0, 0.0, 0.04, 0.0, 0.0, 0.01, 0.0, 0.0, 0.0, 0.02, 0.0, 0.0, 0.0, 0.0, 0.0, 0.0, 0.0], "other_optical_frequencies_cm-1": [], "highest_polar_longitudinal_frequency_cm-1": 829}, "ground_state": {"method": "r²SCAN", "program": "dft", "energy_above_hull_meV_per_atom": 27, "magnetic_order": "none"}, "notes_on_the_results": {"notes": ["Of the 56.1 that the ions add to the mean permittivity, 17.3 comes from the vibration at 39 cm⁻¹ (kinetic energy 44% O, 41% Zr and 15% Ti) and 6.41 from that at 82 cm⁻¹ (60% O and 31% Zr). The polar vibrations' mean frequency, weighted by what each adds and taken over inverse squares, is 63 cm⁻¹.", "The lowest optical vibration's kinetic energy is 44% O, 41% Zr and 15% Ti, and the highest one's 72% O and 26% Ti.", "In this method a strain lowers the structure's energy, so it is mechanically unstable, and these values are for it undistorted.", "The remaining notes are on the crystal's structure and ground state.", "Another structure of this formula, one from the Materials Project in space group Pc, lies 13 meV per atom below the crystal."]}, "run_times": {"this_property": ["r²SCAN DFPT Γ-point phonons, permittivity and Born charges with their ground state (36 atoms, 24 k-points, further k-points of its own for the field's response): 2.1 min on 16 vCPUs (AMD EPYC).", "r²SCAN DFPT Γ-point phonons with their ground state (36 atoms, 100 k-points): 4.2 min on 16 vCPUs (AMD EPYC).", "Together these used 1.7 vCPU-hours."]}}